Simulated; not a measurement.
{"formula": "TlZnSbCl6", "space_group": "P312", "property": "Mössbauer parameters", "of": {"nucleus": "121Sb"}, "method": {"name": "r²SCAN+rVV10", "program": "dft", "known_error": "In our tests its isomer shifts missed 16 measured ones by 0.5 mm/s on average, and its quadrupole couplings missed 83 measured ones of various elements, three of them Sb's, by 10% in the median."}, "notes": ["The parameters are for atoms at rest. Velocities are for the γ ray of 37.13 keV. The coupling is eQVzz, for the ground level's tabulated quadrupole moment Q of −543 mb (Stone, IAEA, INDC(NDS)-0833, 2021).", "The isomer shift is against InSb, from the density at the nucleus by a straight line that is fitted to the measured shifts of 16 sites. In our tests that line put InSb itself at +0.47 mm/s, and not at zero. How well it ranks similar crystals hasn't been tested.", "Spin–orbit coupling is left out, which can move the gradients at and beside Tl and Sb. In our tests it moved some heavy elements' by next to nothing, and Bi's in Bi₂Se₃ by over half.", "The remaining notes are on the crystal's structure and ground state.", "Without spin–orbit coupling, the gap in r²SCAN+rVV10 of a halide of Tl or Pb is typically about 10% too narrow.", "With spin–orbit coupling a gap in r²SCAN+rVV10 is usually too narrow, so it needn't be nearer the real one than the gap without."], "structure": {"cell": {"a": 6.657, "c": 6.818}, "sites": [["Tl", "1a", 0, 0, 0], ["Zn", "1d", "1/3", "2/3", 0.5], ["Sb", "1f", "2/3", "1/3", 0.5], ["Cl", "6l", 0.0225, 0.3821, 0.2858]], "relaxed_in": "r²SCAN+rVV10", "starting_structure": "a calculated one from the Alexandria database"}, "values": {"sites": {"Sb": {"isomer_shift_mm_per_s": -10.86, "quadrupole_coupling_mm_per_s": -0.35, "Vzz_1e21_V_per_m2": 0.79, "asymmetry": 0, "Vzz_axis": "along c"}}}, "ground_state": {"method": "r²SCAN+rVV10", "program": "dft", "energy_above_hull_meV_per_atom": 61, "magnetic_order": "none"}, "notes_on_the_results": {"notes": ["By Löwdin's projections, Sb's valence shell holds 1.97 s and 1.92 p electrons, of which the p orbital along the axis of Vzz holds 0.63 electrons, and the two across it 0.64 each on average. These counts move charge from anions to cations, so they compare only between sites with like neighbours, and to about 0.03 electron. In our tests an imbalance of under 0.2 electron followed the gradient poorly. In a few test crystals an s electron was worth about −19 mm/s of shift, and a p electron +1."]}, "run_times": {"this_property": ["r²SCAN+rVV10 single point with electric field gradients (9 atoms, 192 k-points): 33 s on 4 vCPUs (Intel Xeon).", "r²SCAN+rVV10 single point (9 atoms, 192 k-points): 45 s on 4 vCPUs (Intel Xeon).", "Together these used 5.2 vCPU-minutes."]}}